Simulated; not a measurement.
{"formula": "C9H7NO4Zn", "space_group": "C2/c", "property": "point defect", "of": {"defect": "N vacancy"}, "method": {"name": "r²SCAN+rVV10 supercell at one k-point, searched from several starting structures in PBEsol, corrected for its size, and set against HSE06's band edges", "program": "VASP 6.6.1, with our DFT code for the band edges and the permittivity, and pydefect 0.10.1 for the correction", "known_error": "Seven anion vacancies' levels were 0.6 eV from measured ones on average; formation energies were 0.5 eV off for Schottky and Frenkel pairs, nearly all in halides, and a like calculation of neutral oxygen vacancies was 0.8 eV off."}, "notes": ["Charges from +3 to −1 were calculated, in a supercell of 88 atoms whose images lie 8.5 Å apart. There, at one mean-value k-point, away from Γ, VASP relaxed 14 defect structures with PBEsol, and then, with r²SCAN+rVV10, the best at each charge that the defect held. A relaxation stops, often at its first step in the second functional, once it is predicted to gain under 4 meV more in the first or 8 meV in the second, and that gain is counted. One that runs out of steps may have up to 50 meV left. The size correction (after Kumagai and Oba) uses a static permittivity of 4.2 to 5.0 by axis.", "The remaining notes are on the crystal's structure and ground state.", "The gap in r²SCAN+rVV10 is typically 20 to 30% too narrow, by our tests."], "caution": "Some of these results are doubtful; see the notes after them.", "values": {"host_band_gap_eV": 4.69, "stable_charges": [1, 0, -1], "transition_levels": [{"charges": "+1/0", "above_valence_band_eV": 0.7, "below_conduction_band_eV": 4.0}, {"charges": "0/-1", "above_valence_band_eV": 3.1, "below_conduction_band_eV": 1.59}], "formation_energy_with_fermi_level_at_valence_band_top_eV": {"+1": 1.53, "0": 2.22, "-1": 5.32}, "formation_energy_with_fermi_level_in_mid_gap_eV": 2.22, "growth_for_these_energies": {"chemical_potentials_from_elements_at_0_K_eV": {"N": -0.54}, "in_equilibrium_with": ["the phases into which the crystal would decompose, in its place", "elemental C", "solid H₂O from the Materials Project", "solid (NH₄)₂CO₃·H₂O from OQMD", "solid NH₃·H₂O"]}, "opposite_growth": {"chemical_potentials_from_elements_at_0_K_eV": {"N": -0.49}, "in_equilibrium_with": ["the phases into which the crystal would decompose, in its place", "elemental C", "solid H₂O from the Materials Project", "solid ZnO from the Materials Project", "solid (NH₄)₂CO₃·H₂O from OQMD", "solid Zn₇(CO₃)₂(OH)₁₀ from the Materials Project"], "adds_to_formation_energy_eV": 0.05}, "unpaired_electrons": {"+1": 0, "0": 1, "-1": 0}, "capture_of_a_carrier": {"charge_before": -1, "captures": "hole", "zero_phonon_line_eV": 3.1, "relaxation_energy_eV": 0.59, "mean_phonon_energy_meV": 125, "huang_rhys_factor": null, "classical_barrier_to_nonradiative_capture_eV": 2.68, "emission_peak_if_radiative_eV": 2.51, "emission_width_at_300_K_eV": 0.64}}, "structure": {"cell": {"a": 8.498, "b": 13.953, "c": 7.169, "beta": 112.53}, "sites": [["N", "4e", 0, 0.2316, 0.25], ["H", "4e", 0, 0.5061, 0.25], ["H", "8f", 0.1311, 0.2361, 0.8008], ["H", "8f", 0.1512, 0.3185, 0.6243], ["H", "8f", 0.2265, 0.165, 0.118], ["Zn", "4e", 0, 0.0846, 0.25], ["C", "4e", 0, 0.4284, 0.25], ["C", "8f", 0.1385, 0.2787, 0.2503], ["C", "8f", 0.1448, 0.3789, 0.2606], ["C", "8f", 0.1943, 0.0663, 0.7025], ["C", "8f", 0.2208, 0.2805, 0.7653], ["O", "8f", 0.0584, 0.097, 0.5719], ["O", "8f", 0.2093, 0.01, 0.304]], "relaxed_in": "r²SCAN+rVV10", "starting_structure": "a measured one from the Crystallography Open Database"}, "ground_state": {"method": "r²SCAN+rVV10", "program": "our DFT code", "energy_above_hull_meV_per_atom": 161, "magnetic_order": "none"}, "notes_on_the_results": {"notes": ["Aligned by the mean electrostatic potential, HSE06's valence-band top lies 0.64 eV below r²SCAN+rVV10's, and its conduction-band bottom 0.42 eV above r²SCAN+rVV10's, whose gap is 3.63 eV with the supercell's settings. Unless it is said below, a deep level stays put while those edges move, so its depth changes by that edge's shift.", "At a charge of +1, one H atom nearby moves 1.2 Å towards the site, and then has 1 C at 1.10 Å, while 5 other H atoms move 0.8 to 1.2 Å towards the site, and two C have formed a bond of 1.57 Å. At a charge of 0, with one unpaired electron and 71% of the atoms' spin on three C, one H atom nearby moves 1.2 Å towards the site, and then has 1 C at 1.09 Å, while 5 other H atoms move 0.8 to 1.2 Å towards the site, and two C have formed a bond of 1.49 Å. At a charge of −1, one H atom nearby moves 1.1 Å towards the site, and then has 1 C at 1.09 Å, while 5 other H atoms move 0.7 to 1.1 Å towards the site, and two C have formed a bond of 1.41 Å.", "By these energies the crystal can't form from H₂, N₂ and O₂ at 1000 K and 1 bar (−0.71 eV for H, −1.03 eV for N and −1.10 eV for O), so, of the growths that its competing phases allow, the one that needs the least of those gases is taken, whether or not it is the best. These energies put the crystal 161 meV per atom above its competing phases of other formulas, so it is taken as level with them, which narrows the chemical potentials' range or fixes them.", "At a charge of −1 the defect can capture a hole from the valence-band top, which frees 3.10 eV. The atoms then move, by 2.4 amu^½ Å in mass-weighted distance, and give 0.59 eV to phonons, so the emission peaks at 2.51 eV. Of that relaxation, 0.21 eV is the correction for the cell's size, mostly for the ions' polarisation beyond it. The motion and its forces are only those within the cell. By the forces that set off that motion, the phonons' mean energy is 125 meV, and so the Huang–Rhys factor is 4.7. That makes the band 0.64 eV wide at half its height in the cold, and 0.64 eV at 300 K. The two states' parabolas cross 2.7 eV up, which is the classical barrier to capture without light. Any error in HSE06's gap passes into these energies. Stiff modes rule the phonons' mean energy, and far softer ones the atoms' motion, so that Huang–Rhys factor can't be trusted. The hole is taken from its band's edge, though by this method it first traps itself in this crystal, by 0.59 eV, which would lower the zero-phonon line by as much. In our tests in GaN, this method's emission peaks were 0.15 to 0.9 eV too low.", "No growth is in equilibrium with so unstable a crystal. Its own atoms' chemical potentials are on average 0.16 eV higher than those that are used, and one element's may be many times that, which would shift the formation energies, but not the levels.", "By this method, the last hole at a charge of +1 is bound hardly more deeply, if at all, than one that traps itself in the perfect crystal, which gains 0.59 eV with its self-interaction avoided. So it may belong or pass to the host, and that charge may not be stable. Only the nearest neighbours are listed, so longer bonds may be left out. HSE06 often makes so wide a gap too narrow, by a few tenths of an eV or, in the widest, by over 2 eV, so levels may lie further from one edge or both than is given, and one just inside the true gap may be missed. The edges' error also passes into the formation energies of charged states, and of those with a shallow or localised carrier."]}, "run_times": {"this_property": ["Our DFT code, r²SCAN single point (44 atoms, 24 k-points): 13 s on 4 vCPUs (AMD EPYC).", "Our DFT code, r²SCAN single point (44 atoms, 120 k-points): 17 s on 16 vCPUs (AMD EPYC).", "Our DFT code, r²SCAN single point with band energies, 2 runs (44 atoms, 24 k-points): 9 s (bands at 38 k-points) and 17 s (bands at 81 k-points) on 16 vCPUs (AMD EPYC).", "Our DFT code, HSE06 single point with band energies (44 atoms, 20 k-points, bands at 2 k-points): 2.2 min on 16 vCPUs (AMD EPYC).", "Our DFT code, r²SCAN single point with band energies (44 atoms, 60 k-points, bands at 4 k-points): 12 s on 16 vCPUs (AMD EPYC).", "Our DFT code, r²SCAN DFPT Γ-point phonons, permittivity and Born charges with their ground state (44 atoms, 24 k-points, further k-points of its own for the field's response): 76 s on 16 vCPUs (AMD EPYC).", "pydefect, finite-size charge corrections, 15 runs: 2 to 3 s each on 4 vCPUs (AMD EPYC), summing to 31 s.", "Its runs, timed or not, include those on the perfect crystal, and any on an element, but not those behind its hull of competing phases."]}}